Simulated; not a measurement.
{"formula": "V6IrAl", "space_group": "Amm2", "property": "orbital make-up of the electronic states", "method": {"name": "r²SCAN, with Löwdin's projections of the states", "program": "our DFT code", "known_error": "In our tests on 61 crystals, our DFT code and VASP agreed within 0.05 eV on a centre and 1 point on a share nine times in ten, but another choice of orbitals often changes a share by 10 to 60% of itself, and typically moves a centre by 0.1 eV, or by 0.3 for an early metal's d and 0.7 for a metal's p."}, "notes": ["Our DFT code projects the states on free atoms' orbitals, made orthogonal by Löwdin's method, and our own script averages over energy, so counts and shares are approximate.", "A shell's centre is the mean energy of the middle 80% of its filled states, over all its element's atoms, and its marks are the means around their 10% and 90% points. Its count includes its share of the bonds, so a formally empty shell has one too.", "Energies are from the Fermi level, and states are counted down to −12 eV, or −17 for V 3d and Al 3p. A shell may have gaps between its marks, so its centre is a mean and needn't be a level. Weight in a distant band can pull a mark far out, and the centre too.", "Densities of states are of both spins, and are converged to about 5%, except beside narrow peaks and in dips. Those at the Fermi level are averaged over about 0.1 eV, so beside a steep edge they take in its tail.", "The rest of the states lies in shells that aren't named, such as most elements' outer s, or in no orbital, as between the atoms. Most metals' empty p shells aren't projected on, so their neighbours' counts and shares take in part of that weight.", "These states are calculated without spin–orbit coupling, which would split Ir 5d."], "caution": "The crystal's structure or ground state is in some doubt; see the notes after the results.", "values": {"filled_shells": {"V 3d": {"electrons_per_atom": 4.0, "centre_eV": -1.67, "lower_mark_eV": -4.0, "upper_mark_eV": -0.5}, "Ir 5d": {"electrons_per_atom": 7.8, "centre_eV": -4.1, "lower_mark_eV": -5.0, "upper_mark_eV": -2.3}, "Al 3p": {"electrons_per_atom": 2.7, "centre_eV": -3.07, "lower_mark_eV": -5.6, "upper_mark_eV": -0.8}}, "states_at_the_fermi_level_per_eV_per_atom": 0.41, "mean_states_per_eV_per_atom_in_ranges_from_the_fermi_level": {"−1.5 to 0 eV": 1.25, "−0.3 to 0 eV": 0.45, "0 to 0.3 eV": 0.57, "0 to 1.5 eV": 1.03}, "shares_at_the_fermi_level_percent": {"V 3d": 82, "Ir 5d": 5, "Al 3p": 3, "the rest": 10}, "states_at_the_fermi_level_per_eV_per_atom_of_its_element": {"V 3d": 0.45, "Ir 5d": 0.18, "Al 3p": 0.086}}, "structure": {"cell": {"a": 4.209, "b": 6.006, "c": 8.49}, "sites": [["V", "2a", 0, 0, 0], ["V", "2b", 0.5, 0, 0.2599], ["V", "4d", 0, 0.2358, 0.2557], ["V", "4e", 0.5, 0.2399, 0.0115], ["Ir", "2a", 0, 0, 0.5155], ["Al", "2b", 0.5, 0, 0.7607]], "relaxed_in": "r²SCAN", "starting_structure": "a calculated one from the Alexandria database"}, "ground_state": {"method": "r²SCAN", "program": "our DFT code", "energy_above_hull_meV_per_atom": 81, "magnetic_order": "none"}, "notes_on_the_results": {"notes": ["Within 1.5 eV of the Fermi level the density of states, per eV and atom and averaged over about 0.1 eV, is highest (1.95) at −0.95 eV. It stays above half of that from −1.43 to −0.33 eV. Within 1.5 eV of the Fermi level it is lowest (0.37) at −0.05 eV.", "The remaining notes are on the crystal's structure and ground state.", "Another structure of this formula, one from OQMD in space group Pm-3, lies 51 meV per atom below the crystal."]}, "run_times": {"this_property": ["Our DFT code, r²SCAN single point with density of states (8 atoms, 441 k-points, 3,136-point k-mesh for the density of states): 57 s on 16 vCPUs (Intel Xeon)."]}}